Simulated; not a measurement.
{"formula": "Sc2Si2O7", "space_group": "C2/m", "property": "large polarons", "method": {"name": "r²SCAN, by Fröhlich's model and Feynman's solution of it, from the band masses, the Born charges and the vibrations at Γ", "program": "dft", "known_error": "In our tests on six simple semiconductors and halides, the electrons' coupling lay within 20% of the value that follows from measurements in five (listed by Devreese, arXiv:cond-mat/0004497) and was half of it in CuCl (whose measured phonon we took from memory), and holes, edges of d or f bands and compounds of Pb, Bi or Po weren't tested."}, "notes": ["Masses are in electron masses, at the polar phonons' energy from each band edge, and α is the Fröhlich coupling. The model leaves out short-range forces, which can trap a carrier whatever its α.", "Here k is in the reciprocal vectors of the cell that is given.", "The remaining notes are on the crystal's structure and ground state.", "The gap in r²SCAN is typically 20 to 30% too narrow, by our tests."], "caution": "Some of these results are doubtful; see the notes after them.", "values": {"electron_frohlich_coupling": 3.7, "electron_polaron_binding_meV": 336, "electron_polaron_mass_m_e": 5.4, "hole_frohlich_coupling": 5.49, "hole_polaron_binding_meV": 515, "hole_polaron_mass_m_e": null, "mean_longitudinal_polar_phonon_meV": 86}, "structure": {"cell": {"a": 6.514, "b": 8.499, "c": 4.688, "beta": 102.8}, "sites": [["Sc", "4g", 0, 0.3097, 0], ["Si", "4i", 0.224, 0, 0.408], ["O", "2c", 0, 0, 0.5], ["O", "4i", 0.3939, 0, 0.7205], ["O", "8j", 0.236, 0.1576, 0.2132]], "relaxed_in": "r²SCAN", "starting_structure": "a measured one from the Crystallography Open Database"}, "ground_state": {"method": "r²SCAN", "program": "dft", "energy_above_hull_meV_per_atom": 0, "magnetic_order": "none"}, "notes_on_the_results": {"notes": ["ε∞ is 3.33 and ε₀ is 9.77, and 1/ε∞ − 1/ε₀, as a mean over directions, is 0.197. The longitudinal polar modes that screen most lie between 52 and 145 meV.", "Electrons, at the zone-boundary point k = (0, 1, 0): the conductivity mass is 2.3, and α uses ⟨√m⟩² = 2.1. Summed over the polar modes, α is 3.70, and with a mean phonon of 86 meV the length √(ħ/2mω) is 4.6 Å. The polaron is bound by 336 meV, and its mass is 5.4. So heavy a carrier, with so short a length, may really be a small polaron, which this model doesn't describe.", "Holes, at Γ: the conductivity mass is 4.4, and α uses ⟨√m⟩² = 4.8. Summed over the polar modes, α is 5.49, and with a mean phonon of 86 meV the length √(ħ/2mω) is 3.0 Å. The polaron is bound by 515 meV, and its mass is 32. With the band's anisotropy, the coupling adds to the polaron's mass, to first order, as α = 7.16 would in a round band. By direction and band, the masses run from about 1.2 to 9.6 or more, so one mass stands for them only roughly. The polaron's mass counts as no value, since at so strong a coupling it rises steeply with any error in α, and the carrier may trap itself. Many carriers would lie further from the edge than the band was followed, so the conductivity mass and the polaron's mass are rough. Another valley at the zone-boundary point k = (0, 0, 0.5), 0.06 eV further from the gap, is left out.", "Each band within 0.12 eV of an edge is calculated out to 0.4 Å⁻¹ from it, and interpolated smoothly between the calculated directions. The conductivity mass is from the carriers' mean squared speed in those bands, by Boltzmann's weights. Their kT is set to two fifths of the phonons' energy, so that a parabolic band's current would be carried at that energy.", "For the coupling and the range of masses, a band is taken as a parabola in each direction, which understates α and the polaron's mass where it flattens further out. Where it doesn't reach the phonons' energy, the parabola is fitted where it comes nearest to that, and is rough. In the coupling, a split-off band counts by its Boltzmann factor at 300 K, or is left out if it's over 0.04 eV away and flat in some direction. A polaron's mass is the conductivity mass times the factor that Feynman's whole solution gives for the ellipsoid that best fits its band."]}, "run_times": {"this_property": ["r²SCAN DFPT Γ-point phonons, permittivity and Born charges with their ground state (11 atoms, 80 k-points): 2.6 min on 16 vCPUs (Intel Xeon).", "r²SCAN single point with band energies, 5 runs (11 atoms, 80 k-points): from 4 s (bands at 23 k-points) to 7 s (bands at 105 k-points) on 4 vCPUs (AMD EPYC), summing to 26 s.", "Together these used 43 vCPU-minutes."]}}